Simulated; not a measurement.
{"formula": "Ta4Ni2N", "space_group": "Fd-3m", "property": "relaxed structure and formation energy", "method": {"name": "r²SCAN", "program": "dft", "known_error": "On alloys and other crystals with few anions or none in our tests, it missed measured formation enthalpies by 0.05 eV per atom and volumes by 1.5% on average. Its competing phases and elements may have used one too. Put on one zero, their energies agreed within 0.13 meV per atom in nine of ten, but about one magnetic run in fifty ended in another state."}, "notes": ["A learned potential took the relaxation's first steps, and DFT finished it. No distortion of lower symmetry was looked for, except any that an order of spins or orbitals brings, so the crystal may be unstable against one.", "The values with spin–orbit coupling rest on a further run, with no atom moved. All the others leave it out.", "The hull is built from a list of measured and predicted phases of these elements, in the same method. Most of those were relaxed by a learned potential and then loosely by DFT, which in a few left the potential's cell as it was.", "In our tests the cohesive energies of 22 transition metals missed by 0.4 eV per atom on average, and a compound carries its elements' errors in proportion.", "The states at the Fermi level are averaged over about 0.1 eV.", "A label such as Ta1 counts that element's sites, in the structure's order.", "The formation energy is relative to bcc Ta, ferromagnetic fcc Ni and N₂ molecules.", "Our list of phases has no other structure of this formula, so none was compared."], "values": {"formation_energy_eV_per_atom": -0.68, "energy_above_hull_meV_per_atom": 0, "cohesive_energy_eV_per_atom": 7.24, "band_gap_eV": 0.0, "states_at_fermi_level_per_eV_per_atom": 0.62, "unenhanced_sommerfeld_coefficient_mJ_per_K2_per_mol_of_atoms": 1.45, "density_g_per_cm3": 14.79, "volume_Å3_per_atom": 13.71, "magnetic_order": "none", "formation_energy_with_spin_orbit_eV_per_atom": -0.685, "band_gap_with_spin_orbit_eV": 0.0, "states_at_fermi_level_with_spin_orbit_per_eV_per_atom": 0.65, "dimensions_of_bonding": 3, "is_polar": false, "nearest_neighbours_Å": {"Ta–N": 2.15, "Ta–Ni": 2.48}, "neighbours": {"Ta1": "6 Ni at 2.48 Å and 6 Ta at 3.00 Å [icosahedron]", "Ta2": "2 N at 2.15 Å (143° apart), 4 Ni (2 at 2.78 and 2 at 3.02 Å) and 10 Ta (6 at 3.00 and 4 at 3.08 Å)", "Ni": "9 Ta (3 at 2.48, 3 at 2.78 and 3 at 3.02 Å) and 3 Ni at 2.61 Å [icosahedron]", "N": "6 Ta at 2.15 Å [NTa₆ octahedron]"}, "lowest_mixture_of_other_formulas": [{"formula": "Ta2N", "space_group": "P-31m", "share_of_atoms": 0.429, "formation_energy_eV_per_atom": -1.035, "structure_is_from": "the Materials Project"}, {"formula": "Ta2Ni", "space_group": "I4/mcm", "share_of_atoms": 0.343, "formation_energy_eV_per_atom": -0.253, "structure_is_from": "the Materials Project"}, {"formula": "TaNi3", "space_group": "I4/mmm", "share_of_atoms": 0.229, "formation_energy_eV_per_atom": -0.341, "structure_is_from": "the Materials Project"}], "energy_above_that_mixture_meV_per_atom": -72}, "structure": {"origin_choice": 2, "cell": {"a": 11.537}, "sites": [["Ta", "16c", 0, 0, 0], ["Ta", "48f", 0.441, 0.125, 0.125], ["Ni", "32e", 0.205, 0.205, 0.205], ["N", "16d", 0.5, 0.5, 0.5]], "relaxed_in": "r²SCAN", "before_relaxation": {"source": "a calculated one from the Materials Project", "space_group": "Fd-3m", "origin_choice": 2, "cell": {"a": 11.617}, "sites": [["Ta", "16c", 0, 0, 0], ["Ta", "48f", 0.4408, 0.125, 0.125], ["Ni", "32e", 0.2059, 0.2059, 0.2059], ["N", "16d", 0.5, 0.5, 0.5]]}}, "notes_on_the_results": {"notes": ["The relaxed crystal is itself among the listed phases, one from the Materials Project, and the Materials Project or the COD lists a sample in its space group.", "No lower state came from starting with parallel or opposed spins."]}, "run_times": {"relaxation_and_ground_state": ["The learned potential PET-OMat, first guess at the structure, which DFT may not use (28 atoms): 10 s on 4 vCPUs (AMD EPYC).", "r²SCAN single point, 5 runs (28 atoms): from 14 s (5×5×5 k-mesh, light settings) to 24 s (6×6×6 k-mesh) on 4 vCPUs (AMD EPYC), summing to 93 s.", "r²SCAN single point, 8 runs (spin-polarised, light settings): from 10 s (28 atoms, 5×5×5 k-mesh) to 63 s (56 atoms, 54 k-points) on 16 vCPUs (AMD EPYC), summing to 3.7 min.", "r²SCAN relaxation (28 atoms, 5×5×5 k-mesh, 5 steps): 16 s on 16 vCPUs (AMD EPYC).", "r²SCAN single point with band energies (28 atoms, 5×5×5 k-mesh, bands at 29 k-points): 14 s on 16 vCPUs (AMD EPYC).", "r²SCAN single point with density of states (28 atoms, 4×4×4 k-mesh, 8×8×8 k-mesh for the density of states): 12 s on 16 vCPUs (AMD EPYC).", "r²SCAN+SOC single point with density of states (28 atoms, 4×4×4 k-mesh, 8×8×8 k-mesh for the density of states): 41 s on 16 vCPUs (AMD EPYC).", "Together these used 88 vCPU-minutes."]}}